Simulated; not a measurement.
{"material": "P4/mmm FePt(101) on Pm-3m TmMg(111)", "family": "joints between two conductors", "design": {"substrate": "TmMg", "film": "FePt", "fit": 1}, "method": "One abrupt interface between two stoichiometric slabs in vacuum, at 0 K, with the film strained to the substrate. Indices are on the axes of each space group's standard setting. Each crystal was relaxed beforehand in r²SCAN+rVV10 in VASP. The learned potential PET-MAD ranked its faces and endings, and with D3 chose the arrangement, and but for magnetic metals and some other magnets set the film's thinning and inner displacements and each slab's far face, which DFT holds as they are. r²SCAN+rVV10 in our DFT code (PAW, 480 eV, dipole correction) relaxed up to 6 Å on each side of the interface, and the same atoms of each slab alone, for up to three pairs of endings. The values are those of the pair with the highest work of separation less the cost of its two cuts, which is the potential's less what the bare slabs gain in DFT.", "check_against_measurements": {"summary": "The works were compared with published values for 30 pairs. The 6 pairs of solid elements, whose values rest on estimated surface energies, were 0.27 J/m² off (root mean square), but the 24 of a metal on a carbide, nitride or boride, mostly measured as liquid drops and then raised by 28% (the median by which the solid metals' calculated surface energies exceed their liquids' measured surface tensions), were 1.3 J/m² too high on average, and their differences hardly beat predicting none (1.15 against 1.26 J/m²). The work functions of 41 faces, nearly all of elements, were 0.31 eV off, and 0.11 eV too low on average. Works between other compounds, and the distance, are unchecked. About a fifth of the library was added after this comparison: most of its magnets, ordered alloys and semimetals, every crystal of over 24 atoms, and those with Pr, Nd or a noble gas.", "properties": {"work of separation": {"bar": "missed, with an error in a change of 1.18 J/m², against a bar of 0.45 and 1.44 for predicting no change", "least_change_taken_as_resolved": "1.45 J/m²"}, "contact potential": {"bar": "missed, with an error in a change of 0.41 eV, against a bar of 0.30 and 0.82 for predicting no change", "least_change_taken_as_resolved": "0.45 eV"}}}, "known_limit": "Where our DFT code holds a lanthanide's 4f shell in the core, it uses pslibrary's PAW files with an added f projector. That projector was set by agreement with VASP, so a repeat in VASP isn't wholly independent.", "warnings": ["The 4f electrons of Tm are held in the core, as for a trivalent atom, by pslibrary's PAW files with an added f projector that was set by agreement with VASP.", "Nothing tests how far the two crystals would react in time, or whether this interface could be grown. Other faces, endings or oxygen contents can give very different values."], "substrate": {"formula": "TmMg", "space_group": "Pm-3m", "lattice_lengths_A": [3.736, 3.736, 3.736], "face": "(111)", "cells_in_the_ending": 1, "outer_planes_before_relaxing": "Tm, Mg at 1.1 Å, Tm at 2.2 Å", "on_the_relaxed_bare_face": "each element's outermost atom lies at a depth of 0.0 Å for Tm and 1.0 Å for Mg", "bare_work_function_eV": 2.89}, "film": {"formula": "FePt", "space_group": "P4/mmm", "lattice_lengths_A": [2.727, 2.727, 3.709], "face": "(101)", "cells_in_the_ending": 1, "outer_planes_before_relaxing": "FePt, FePt at 2.2 Å", "on_the_relaxed_bare_face": "each element's outermost atom lies at a depth of 0.0 Å for Fe and 0.3 Å for Pt", "note": "The lattice lengths are the unstrained crystal's, and the bare levels the strained film's.", "bare_work_function_eV": 4.8}, "fit": "2 cells of FePt(101) on 1 of TmMg(111), with [1-1-1] along [10-1], in 24.2 Å² and 36 atoms; the film is strained by −0.6% and −3.1% in the plane and +2.1% along its normal", "values": {"work_of_separation_J_per_m2": 3.23, "shortest_distance_across_A": 2.68, "contact_potential_eV": 1.91}, "standard_errors": {}, "definitions": {"work_of_separation_J_per_m2": "The energy to part the interface into two relaxed slabs, with the film still strained.", "shortest_distance_across_A": "The shortest distance between an atom of the substrate and one of the film.", "contact_potential_eV": "The film's work function less the substrate's, on the bare faces that join."}, "search": ["the learned potential PET-MAD, with D3's dispersion, relaxed 32 placings of 2 pairs of endings, and has a work of separation of 3.10 J/m² for this one", "TmMg ends, before relaxing and in one cell of its face, in Tm, Mg at 1.1 Å, Tm at 2.2 Å", "FePt ends, before relaxing and in one cell of its face, in FePt, FePt at 2.2 Å", "FePt's (101) is (111) on the fcc-like axes that are often used for it", "the potential has no spin, and was given Y in place of Tm and Cr in place of Fe", "in the search, ferromagnetic FePt kept its bulk's structure throughout"], "other_endings": ["in the same DFT with TmMg ending in Mg, Tm at 1.1 Å, Mg at 2.2 Å, which ranks 0.10 J/m² behind: contact potential +1.22 eV and work of separation 3.14 J/m², with a bare work function of 3.58 eV for TmMg and Pt–Mg nearest across (its joined cell's furthest atom, of Tm, moved 0.36 Å)"], "bonding": "shortest distance across 2.68 Å (Pt–Tm, the film's atom first); contacts within 1.17 times their covalent radii and 0.7 Å of both atoms' shortest: Pt–Tm 8.3 per nm² at 2.68–2.69 Å, Fe–Tm 8.3 per nm² at 2.69–3.49 Å, Pt–Mg 8.3 per nm² at 2.80 Å, Fe–Mg 4.1 per nm² at 2.92 Å", "structure": {"cell_A": [[5.284, 0.0, 0.0], [-2.642, 4.576, 0.0], [0.0, 0.0, 38.4]], "symbols": "Mg Tm Mg Tm Mg Tm Mg Tm Mg Tm Mg Tm Fe Pt Fe Pt Fe Pt Fe Pt Fe Pt Fe Pt Fe Pt Fe Pt Fe Pt Fe Pt Fe Pt Fe Pt", "substrate_atoms": 12, "positions_from_the_learned_potential_A": [[-0.0, 3.04, 6.78], [2.64, 1.52, 7.82], [2.64, 4.57, 8.62], [-0.0, 3.05, 9.85], [2.64, 1.52, 11.02], [0.0, 0.0, 12.07], [0.0, 3.05, 13.15], [2.64, 1.53, 14.49], [0.0, 0.01, 15.12], [0.0, 3.06, 16.47], [2.6, 1.5, 18.02], [2.59, 4.54, 18.16], [2.12, 1.21, 31.62], [-0.52, 1.21, 31.62], [3.51, 2.02, 29.38], [-0.45, 4.3, 29.38], [-0.38, 2.82, 27.14], [3.58, 0.53, 27.14], [2.33, 1.33, 24.89], [-0.31, 1.33, 24.89], [3.72, 2.14, 22.65], [-0.24, 4.42, 22.65], [1.15, 0.65, 20.41], [3.79, 0.65, 20.41], [0.8, 3.5, 31.62], [-1.84, 3.5, 31.62], [2.19, 4.3, 29.38], [0.87, 2.02, 29.38], [0.94, 0.53, 27.14], [2.26, 2.82, 27.14], [1.01, 3.62, 24.89], [-1.63, 3.62, 24.89], [2.4, 4.42, 22.65], [1.08, 2.14, 22.65], [-0.17, 2.94, 20.41], [2.47, 2.94, 20.41]], "relaxed_positions_A": [[-0.0, 3.04, 6.78], [2.64, 1.52, 7.82], [2.64, 4.57, 8.62], [-0.0, 3.05, 9.85], [2.64, 1.52, 11.02], [0.0, 0.0, 12.07], [0.0, 3.05, 13.15], [2.65, 1.52, 14.44], [0.0, -0.01, 15.09], [0.02, 3.04, 16.36], [2.65, 1.5, 17.85], [2.65, 4.55, 18.06], [2.23, 1.27, 31.37], [-0.41, 1.27, 31.37], [3.62, 2.07, 29.13], [-0.34, 4.36, 29.13], [-0.27, 2.88, 26.88], [3.69, 0.59, 26.88], [2.36, 1.34, 24.67], [-0.27, 1.35, 24.67], [3.72, 2.14, 22.48], [-0.23, 4.41, 22.44], [1.29, 0.7, 20.3], [3.9, 0.73, 20.24], [0.91, 3.56, 31.37], [-1.73, 3.56, 31.37], [2.3, 4.36, 29.13], [0.98, 2.07, 29.13], [1.05, 0.59, 26.88], [2.37, 2.88, 26.88], [1.04, 3.64, 24.7], [-1.59, 3.64, 24.66], [2.39, 4.41, 22.48], [1.07, 2.13, 22.43], [-0.1, 3.0, 19.85], [2.55, 2.97, 20.23]], "largest_force_eV_per_A": 0.062}, "run_times": ["structure search with the learned potential PET-MAD and D3 (36 atoms): 91 s on 16 vCPUs (AMD EPYC).", "r²SCAN+rVV10 relaxation of a slab in our DFT code, 2 runs (36 atoms): 1,195 to 3,709 s each on 16 vCPUs (AMD EPYC).", "r²SCAN+rVV10 single point of a slab in our DFT code, 2 runs (36 atoms): 1,065 to 1,245 s each on 16 vCPUs (AMD EPYC).", "r²SCAN+rVV10 relaxation of a slab in our DFT code, 3 runs (12 to 24 atoms): 31 to 304 s each on 16 vCPUs (AMD EPYC).", "r²SCAN+rVV10 single point of a slab in our DFT code, 3 runs (12 to 24 atoms): 13 to 106 s each on 16 vCPUs (AMD EPYC)."]}